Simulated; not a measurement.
{"formula": "NdRh2Si2", "space_group": "I4/mmm", "property": "electric field gradients and quadrupole couplings", "method": {"name": "r²SCAN", "program": "our DFT code", "known_error": "In our tests on 74 crystals, 83 quadrupole couplings of various elements lay typically 10% from the measured ones, and within 25% four times in five, though small ones can be far off."}, "notes": ["The gradients are for atoms at rest. Vzz is the tensor's principal value of largest size.", "In our tests on five metals of lanthanides with 4f in the core, each relaxed in both codes, our DFT code's and VASP's gradients at atoms other than the lanthanide and Pt differed by up to a quarter, and small ones and their asymmetries by more.", "The remaining notes are on the crystal's structure and ground state.", "Nd is calculated as trivalent, with its 4f electrons held in the core, so their moment and levels are left out. Its PAW file is pslibrary's, regenerated with an added f projector that was set by agreement with VASP."], "caution": "Some of these results are doubtful; see the notes after them.", "structure": {"cell": {"a": 4.089, "c": 10.144}, "sites": [["Nd", "2a", 0, 0, 0], ["Rh", "4d", 0, 0.5, 0.25], ["Si", "4e", 0, 0, 0.3741]], "relaxed_in": "r²SCAN", "starting_structure": "a measured one from the Crystallography Open Database"}, "values": {"sites": {"Nd": {"Vzz_1e21_V_per_m2": null}, "Rh": {"Vzz_1e21_V_per_m2": -2.44, "asymmetry": 0.0, "Vzz_axis": "along c"}, "Si": {"Vzz_1e21_V_per_m2": 1.57, "asymmetry": 0.0}}}, "ground_state": {"method": "r²SCAN", "program": "our DFT code", "energy_above_hull_meV_per_atom": 0, "magnetic_order_without_4f_moments": "none"}, "notes_on_the_results": {"notes": ["In 10²¹ V/m², Vzz comes out as −6.4 (asymmetry 0.00) at Nd. That isn't given as a value, since the 4f electrons are frozen as a round shell, which leaves out their own gradient.", "By Löwdin's projections, Rh's d orbitals hold 8.36 electrons, and dxy + dx²−y² − (dxz + dyz)/2 − dz² is −0.11, with z along the axis of Vzz. These counts move charge from anions to cations, so they compare only between sites with like neighbours, and to about 0.03 electron. A positive imbalance makes Vzz more positive, but uneven p orbitals, which aren't counted, often outweigh it.", "At Si, a coarser mesh of k-points may change the gradient by up to a quarter, or by 0.04 × 10²¹ V/m² where it is small."]}, "run_times": {"this_property": ["Our DFT code, r²SCAN single point with electric field gradients, 2 runs (5 atoms): 14 s (2,304 k-points) and 21 s (4,608 k-points) on 4 vCPUs (AMD EPYC).", "Our DFT code, r²SCAN single point (5 atoms, 1,125 k-points): 7 s on 4 vCPUs (AMD EPYC).", "Together these used 2.8 vCPU-minutes."]}}